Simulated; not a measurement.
{"formula": "C7H14ClNS2Sn", "space_group": "P-1", "property": "band gap", "method": {"name": "HSE06, without phonons or spin–orbit coupling, but for the values that name the coupling", "program": "dft", "known_error": "In our tests on crystals of molecules or rare-gas atoms, HSE06's gap was 2 to 4.6 eV narrower than our G₀W₀'s and 3.8 narrower than one measured band gap, though 0.3 above one edge of absorption."}, "notes": ["The change that spin–orbit coupling makes to the gap is from HSE06 made self-consistent with it.", "Coordinates of k are in the reciprocal axes of the conventional cell."], "values": {"band_gap_eV": 4.55, "gap_type": "direct", "valence_top_at": "zone-boundary point k = (0.5, 0.5, 0.5)", "conduction_bottom_at": "zone-boundary point k = (0.5, 0.5, 0.5)", "least_direct_gap_eV": 4.55, "band_gap_with_spin_orbit_eV": 4.54, "least_direct_gap_with_spin_orbit_eV": 4.54}, "structure": {"cell": {"a": 6.241, "b": 9.772, "c": 10.087, "alpha": 83.88, "beta": 72.59, "gamma": 75.22}, "sites": [["N", "2i", 0.2517, 0.144, 0.1234], ["H", "2i", 0.0245, 0.9045, 0.9253], ["H", "2i", 0.1076, 0.0314, 0.6659], ["H", "2i", 0.0369, 0.5303, 0.8589], ["H", "2i", 0.077, 0.1231, 0.4616], ["H", "2i", 0.0873, 0.7466, 0.3138], ["H", "2i", 0.1788, 0.8458, 0.6835], ["H", "2i", 0.1266, 0.6179, 0.4504], ["H", "2i", 0.1845, 0.9458, 0.1099], ["H", "2i", 0.1417, 0.6023, 0.6869], ["H", "2i", 0.1358, 0.5643, 0.2845], ["H", "2i", 0.2305, 0.2774, 0.2791], ["H", "2i", 0.2401, 0.6387, 0.826], ["H", "2i", 0.2603, 0.9698, 0.3753], ["H", "2i", 0.4746, 0.1338, 0.247], ["Sn", "2i", 0.4611, 0.3784, 0.7341], ["C", "2i", 0.0357, 0.9394, 0.7044], ["C", "2i", 0.089, 0.0537, 0.1408], ["C", "2i", 0.1499, 0.0737, 0.3611], ["C", "2i", 0.1838, 0.5611, 0.7828], ["C", "2i", 0.1763, 0.6404, 0.339], ["C", "2i", 0.29, 0.165, 0.2561], ["C", "2i", 0.3393, 0.2099, 0.0064], ["S", "2i", 0.2947, 0.1736, 0.8528], ["S", "2i", 0.4946, 0.332, 0.0018], ["Cl", "2i", 0.4195, 0.3114, 0.5131]], "relaxed_in": "r²SCAN+rVV10", "starting_structure": "a measured one from the Crystallography Open Database"}, "ground_state": {"method": "r²SCAN+rVV10", "program": "dft", "energy_above_hull_meV_per_atom": 161, "band_gap_eV": 3.73, "band_gap_with_spin_orbit_eV": 3.73, "magnetic_order": "none"}, "notes_on_the_results": {"notes": ["The remaining notes are on the crystal's structure and ground state.", "Its volume ends 8% smaller than in the measured structure from which it began. The calculation leaves out thermal and zero-point expansion."]}, "run_times": {"this_property": ["HSE06 single point with band energies, 2 runs (52 atoms, 12 k-points): 32 s (bands at 1 k-point) and 51 s (bands at 6 k-points) on 16 vCPUs (Intel Xeon).", "HSE06+SOC single point with band energies (52 atoms, 12 k-points, bands at 1 k-point): 2.1 min on 32 vCPUs (Intel Xeon).", "Together these used 90 vCPU-minutes."]}}